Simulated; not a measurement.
{"formula": "La2NiRhO6", "space_group": "C2/m", "property": "band gap", "method": {"name": "HSE06, without phonons or spin–orbit coupling", "program": "dft", "known_error": "In our tests on 44 magnetic insulators of 3d metals, HSE06 missed the measured gap, mostly an edge of absorption, by 0.7 eV on average, and was usually too wide."}, "notes": ["The least direct gap is taken within one spin.", "An atomic sphere holds only a third to three quarters of a 4d or 5d ion's spin.", "Coordinates of k are in the reciprocal axes of the conventional cell.", "The remaining notes are on the crystal's structure and ground state.", "r²SCAN+U can choose the wrong magnetic order, or give one to a crystal that really has none."], "caution": "Some of these results are doubtful; see the notes after them.", "values": {"band_gap_eV": 1.37, "gap_type": "indirect", "valence_top_at": "zone-boundary point k = (1, 0, 0)", "conduction_bottom_at": "zone-boundary point k = (1, 0, −0.5)", "least_direct_gap_eV": 1.41, "least_direct_gap_at": "zone-boundary point k = (1, 0, 0)", "sizes_of_the_largest_moments_within_atomic_spheres_μB": {"Ni": 1.7, "Rh": 0.64, "O": 0.1}}, "structure": {"cell": {"a": 9.726, "b": 5.463, "c": 5.611, "beta": 124.9}, "sites": [["La", "4i", 0.2508, 0, 0.7438], ["Ni", "2a", 0, 0, 0], ["Rh", "2d", 0, 0.5, 0.5], ["O", "4i", 0.2513, 0, 0.1627], ["O", "8j", 0.0512, 0.2509, 0.307]], "relaxed_in": "r²SCAN+U (U = 2.4 eV on Ni)", "starting_structure": "a calculated one from the Alexandria database"}, "ground_state": {"method": "r²SCAN+U", "program": "dft", "energy_above_hull_meV_per_atom": 10, "band_gap_eV": 0.0, "magnetic_order": "ferromagnetic"}, "notes_on_the_results": {"notes": ["Both edges belong to the minority spin.", "HSE06 can hold up moments and open a false gap in a compound of a 4d or 5d metal that is really a metal, as many ruthenates and molybdates are.", "The structure was relaxed as a metal's, since r²SCAN+U leaves it no gap.", "The remaining notes are on the crystal's structure and ground state.", "The crystal lies 10 meV per atom above another structure of this formula, one from the Materials Project in space group P2_1/c.", "The crystal comes out as a metal with its U, which suits insulators: a U favours moments, and an order of charges or orbitals that would open a gap can be missed.", "The ground state leaves out spin–orbit coupling, which is strong on Rh, and can change or remove the moments, and with them the order and any gap."]}, "run_times": {"this_property": ["HSE06 single point with band energies, 2 runs (10 atoms, 5×5×5 k-mesh, spin-polarised): 68 s (bands at 5 k-points) and 70 s (bands at 9 k-points) on 16 vCPUs (Intel Xeon)."]}}